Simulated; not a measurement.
{"formula": "GdFeO3", "space_group": "Pnma", "property": "the optical frequencies, with the atoms that move in each", "method": {"name": "lattice dynamics at Γ, starting from the crystal as relaxed in r²SCAN+D3", "program": "our DFT code", "run_in": "r²SCAN+D3", "as_run": ["Our DFT code calculated the vibrations at Γ from displacements in r²SCAN+D3, for the relaxed crystal, in its magnetic order and averaged over that order's domains."], "in_general": "The harmonic frequencies at the zone centre of the primitive cell are calculated in the ground state's own method and magnetic order, for a metal or an insulator. They leave out the longitudinal shift, anharmonicity and the rest of the zone, so they can't show that a crystal is stable. Against 15 or more crystals' measurements, r²SCAN's and HSE06's highest frequency was typically 2 or 3% off, more if soft. Our DFT code gives the force constants, or VASP the forces on displaced atoms, from which our own scripts take them. The scripts impose the crystal's symmetry and the acoustic sum rule, and find the modes."}, "notes": ["Our DFT code calculated the vibrations at Γ from displacements in r²SCAN+D3, for the relaxed crystal, in its magnetic order and averaged over that order's domains."], "values": {"lowest_optical_vibration_at_Γ_in_cm⁻¹": 83, "highest_vibration_at_Γ_without_the_longitudinal_shift_in_cm⁻¹": 634}, "structure": {"cell": {"a": 5.602, "b": 7.634, "c": 5.317}, "sites": [["Gd", "4c", 0.0651, 0.25, 0.4831], ["Fe", "4a", 0, 0, 0], ["O", "4c", 0.467, 0.25, 0.6024], ["O", "8d", 0.1985, 0.5531, 0.6964]], "relaxed_in": "r²SCAN+D3", "starting_structure": "a measured one from the Crystallography Open Database"}, "notes_on_the_results": {"notes": ["Optical vibrations at Γ in cm⁻¹, each with the element that has the largest share of its kinetic energy: 83 (84% Gd), 97 (80% Gd), 107 (78% Gd), 108 (98% Gd), 110 (97% Gd), 130 (97% Gd), 138 (91% Gd), 151 (89% Gd), 156 (74% Fe), 158 (99% Gd), 161 (64% Fe), 165 (51% O), 174 (36% Gd), 186 (61% Fe), 191 (94% Fe), 233 (59% O), 235 (59% Fe), 235 (64% O), 247 (95% O), 251 (91% O), 254 (68% Fe), 277 (64% Fe), 287 (64% O), 289 (99% O), 295 (87% Fe), 297 (65% Fe), 299 (78% Fe), 320 (74% O), 320 (97% O), 329 (100% O), 330 (56% O), 332 (87% O), 341 (84% O), 342 (64% Fe), 349 (97% O), 350 (98% O), 379 (83% O), 397 (98% O), 400 (100% O), 409 (99% O), 409 (100% O), 412 (87% O), 458 (100% O), 473 (99% O), 476 (100% O), 485 (98% O), 488 (95% O), 489 (98% O), 514 (98% O), 514 (96% O), 527 (85% O), 530 (100% O), 531 (97% O), 542 (98% O), 588 (98% O), 602 (100% O), 634 (100% O). In a polar crystal these are the transverse frequencies.", "Each element's frequency in cm⁻¹, if one of its atoms moved in every primitive cell, all in step, with the other atoms held, as a root mean square over sites and directions: Gd 145, Fe 258 and O 416. The root mean square of all the frequencies at Γ, with the three acoustic ones as zero, is 349 cm⁻¹."]}, "run_times": {"this_calculation": ["Our DFT code, r²SCAN+D3 finite-difference Γ-point phonons with their ground state (20 atoms, 72 k-points, spin-polarised): 15 min on 16 vCPUs (AMD EPYC)."]}}